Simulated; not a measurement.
{"subject": "A step of wet etching: the Ge–H bond of GeH(SiH₃)₂–H, attacked in water by H₂O₂ with F⁻, as an oxidant, with 3 further water molecules", "context": "The cluster is a free molecule that stands for one site of SiGe, with no lattice to hold it. The etchant is met in buffered HF with H₂O₂. Clusters and etchants are crossed systematically, so this needn't be a workable etch, and one step's rate isn't a film's etch rate.", "cluster_smiles": "[SiH3][GeH:1]([SiH3])[H:2]", "etchant_smiles": "[OH:3][OH:4].[F-]", "numbered_atoms": "1 is the centre, 2 leaves it, and 3 or an atom like it attacks, and parts from 4. Protons on N, O, S and halogens are free to move, so the names are of the starting forms.", "total_charge": -1, "method": {"search": "A learned potential (OrbMol-v2), with a correction for the solvent that we fitted to DFT, searched at random for the complexes, intermediates and saddles, with protons passing directly or by way of the other molecules. It kept only paths on which the named etchant breaks the named bond, though a water may bind the centre too, and which leave the cluster's other bonds whole. So an attack by another of the molecules, on another bond or on a capping group may be faster. Most of that search ran on a quicker network that we taught to copy the potential, which then refined the lowest. All structures are closed shells, so no path by way of radicals, or of the solid's own electrons and holes, was searched.", "structures_and_vibrations": "B3LYP-D4 in PySCF, in a C-PCM continuum of water with SMD's radii (but at least 2 Å for metals), then converged the lowest candidates, followed each saddle downhill to both its ends by relaxations in short steps, and gave the vibrations, by differences of its forces. Its basis is def2-SVP on H to F, and def2-TZVP on heavier atoms without the main groups' f functions, with diffuse functions on N, chalcogens and halogens. Every structure, vibration and energy here is from DFT or beyond. ", "energies": "Final energies are single points by PySCF, in the def2-TZVPD basis with density fitting, in SMD's continuum of water at 25 °C, with SMD18's radii for Br and I and at least 2 Å for each metal. Elements past Kr have def2's scalar-relativistic core potentials, and there is no other relativity, no spin–orbit coupling and no counterpoise correction. The second continuum is C-PCM, with 1.2 times the van der Waals radii (1.32 Å for H, and at least 2.4 Å for metals) and no surface tensions. The values in a vacuum are on the same structures. There most ions with two or more negative charges don't bind their last electrons, which only the basis holds in. CCSD(T) is a composite estimate of its basis limit in a vacuum, with ωB97M-V's solvation energy added: Hartree–Fock in quadruple zeta, MP2's correlation extrapolated from triple and quadruple zeta (both by PySCF), and Psi4's DLPNO-CCSD(T) less its local MP2 in triple zeta, with its normal cut-offs, but for a tight one on pairs and looser ones on triples. The bases are jun-cc-pV(n+d)Z for H, B to F and Al to Cl, cc-pwCVnZ for the d block, and aug-cc-pwCVnZ less its highest diffuse shell for the heavier p block, with core potentials from Cu on. The d block's outer cores and the heavier p block's d shells are correlated, and other cores are frozen. On 14 small reactions of ours, the local approximation was 0.014 eV (0.6% of their mean size) from canonical CCSD(T) on average, and at most 0.04 eV (3%), and bound every complex a little too weakly.", "charges_and_bond_orders": "Charges, Wiberg's bond orders (both in intrinsic atomic orbitals) and frontier levels are ωB97M-V's in SMD. Atoms are numbered by their lines in that point's own structure, and angles are in degrees.", "free_energies": "A free energy adds to each method's energy the zero-point and thermal terms of a rigid rotor and harmonic oscillator, with Grimme's free-rotor entropy for soft modes, at 1 mol/L. Each state is the lowest arrangement that was found for it, with no symmetry number or entropy of conformers, so values are for one bond. Changes of conformer and of hydrogen bonds, the moves of protons away from an intermediate's centre or within the reactants' and products' complexes, and a metal's uptake of water are all taken to be fast.", "barriers_and_rates": "The barrier is the largest rise in free energy along the path, from the separate reactants, their complex, or any intermediate that is reached before that rise's top. B3LYP-D4, with estimated thermal terms, judges which minima off the path are so reached. But where such a minimum seemed deep enough to raise the barrier, and its way in lay within about 30 kJ/mol of that top, ωB97M-V at 25 °C settles it for all methods. Every method's barrier is along the path that is lowest by ωB97M-V, which needn't be its own lowest. Rates are Eyring's, with no tunnelling or recrossing. The continuum is that of pure water at 25 °C at every temperature, which is a rough stand-in for a hot or concentrated bath, and its own entropy is counted in the energy. Bringing molecules together costs a gas's entropy here, so a barrier from the separate reactants probably grows too fast with temperature, by roughly 15 kJ/mol in 100 K, and these rates give no reliable activation energy."}, "known_errors": "These calculations missed their check against measurements, in every method. On 31 measured rates of molecules in water, ωB97M-V's barriers are 13 kJ/mol (17%) off on average, which is over a hundredfold in rate. It orders 49 of 53 clearly different pairs of molecules' rates rightly, but its differences are about as far off as the measured ones are large. Against 19 etch rates of Si, Ge and their compounds, each taken as one site's barrier, it's 27 kJ/mol (30%) off, and orders only 16 of 21 clear pairs rightly, so it doesn't predict selectivities. Its 22 activation energies are 30 kJ/mol (51%) too low on average. No molecule tested an oxidation, fluoride's attack on Si, or any bond of Si or Ge but Si–O, and nothing tested HfO₂, ZrO₂, a low-k film or any III–V compound but AlN. For bonds of Ge, ωB97M-V rightly makes SiGe slower than Si in TMAH, but with a barrier 40 kJ/mol (46%) too high. That of Ge in H₂O₂ is 57 (83%) too high, which wrongly makes it slower than Si there, though it really etches far faster. In our oxidations by peroxides, ωB97M-V is on average 14 kJ/mol (about 12% of the barrier) above CCSD(T) at 100 highest saddles whose O–O is over 1.7 Å, by up to 49, but on average level with it at 292 shorter ones. So a barrier with a long O–O is probably too high, and its choice between two mechanisms with unlike O–O lengths is unreliable. The products' complex is the lowest oxidised form that was found, which may lie further steps beyond the last saddle. In our own tests, three new searches in place of the one, with an earlier and less thorough way of following them up, moved 102 barriers by 4 kJ/mol (6%) on average, 13 of them by over 10, and by at most 26. Converging and vibrating the structures again in a triple-zeta basis on every atom moved 21 smaller cases' barriers by 1.2 kJ/mol (1.4%) on average, and by at most 4. The forces leave out the grid's response. Adding it, on a finer grid, moved 34 structures' free energies by 0.3 kJ/mol on average (0.4% of a typical barrier), and by at most 3.", "separate_reactants": {"about": "The zero of every level is the cluster alone at 1 mol/L, and the etchant together with its waters at 1 mol/L, each in the continuum. That leaves out the coming together of F⁻ and H₂O₂ from a dilute bath, whose free energy is −6 kJ/mol by ωB97M-V at 1 mol/L, from three waters round each. The etchant's waters are arranged as in a further search, for forms with fewer hydrogen bonds, whose softer vibrations lower the free energy. ", "cluster": {"centre": "Ge2", "centre's_charge": 0.05, "centre's_neighbours": [{"atoms": "Ge2–H7", "group": "H, which leaves", "length_ang": 1.545, "bond_order": 0.97, "charge": -0.07}, {"atoms": "Ge2–Si1", "group": "SiH₃", "length_ang": 2.391, "bond_order": 1.0, "charge": 0.44, "angle_from_the_leaving_atom": 109}, {"atoms": "Ge2–Si3", "group": "SiH₃", "length_ang": 2.391, "bond_order": 1.0, "charge": 0.44, "angle_from_the_leaving_atom": 109}, {"atoms": "Ge2–H8", "group": "H", "length_ang": 1.545, "bond_order": 0.97, "charge": -0.07, "angle_from_the_leaving_atom": 107}], "highest_filled_eV": -9.633, "lowest_empty_eV": 1.108}, "etchant_with_its_waters": {"molecules": "H₂O₂ + F⁻ + 3 H₂O", "highest_filled_eV": -10.671, "imaginary_modes_counted_as_real_per_cm": ["10i"]}}, "mechanism": "oxidation in one step", "lowest_path_found": [{"point": "the reactants' complex", "molecules": "GeSi₂H₈ + H₂O₂ + F⁻ + 3 H₂O", "free_energy_at_25_C_kJ_per_mol": {"ωB97M-V": 39.7, "PBE0-D3(BJ)": 35.9, "r²SCAN-D4": 35.4, "LC-ωPBE-D3(BJ)": 40.7, "ωB97M-V in C-PCM": 45.3}, "energy_without_thermal_terms_by_ωB97M-V_kJ_per_mol": -30.2, "centre": "Ge2", "centre's_charge": 0.05, "centre's_neighbours": [{"atoms": "Ge2–H4", "group": "H, which leaves", "length_ang": 1.546, "bond_order": 0.97, "charge": -0.07}, {"atoms": "Ge2–Si1", "group": "SiH₃", "length_ang": 2.39, "bond_order": 1.0, "charge": 0.44, "angle_from_the_leaving_atom": 109}, {"atoms": "Ge2–Si3", "group": "SiH₃", "length_ang": 2.39, "bond_order": 1.0, "charge": 0.43, "angle_from_the_leaving_atom": 109}, {"atoms": "Ge2–H14", "group": "H", "length_ang": 1.542, "bond_order": 0.96, "charge": -0.07, "angle_from_the_leaving_atom": 107}], "imaginary_modes_counted_as_real_per_cm": ["14i"]}, {"point": "saddle 1", "what": "Between the two ends of its descents, Ge2–O6 forms, H4–O6 forms, Ge2–H4 breaks, O5–O6 breaks and H24 moves from O6 to F7.", "unstable_mode_per_cm": "844i", "that_mode_mostly_changes": ["H4–O6", "Ge2–H4"], "free_energy_at_25_C_kJ_per_mol": {"ωB97M-V": 179.1, "PBE0-D3(BJ)": 145.8, "r²SCAN-D4": 104.3, "LC-ωPBE-D3(BJ)": 207.1, "ωB97M-V in C-PCM": 179.4}, "energy_without_thermal_terms_by_ωB97M-V_kJ_per_mol": 115.8, "centre": "Ge2", "centre's_charge": 0.11, "centre's_neighbours": [{"atoms": "Ge2–H4", "group": "H, which leaves", "length_ang": 1.671, "bond_order": 0.6, "charge": 0.06}, {"atoms": "Ge2–Si1", "group": "SiH₃", "length_ang": 2.391, "bond_order": 0.99, "charge": 0.47, "angle_from_the_leaving_atom": 109}, {"atoms": "Ge2–Si3", "group": "SiH₃", "length_ang": 2.392, "bond_order": 0.99, "charge": 0.46, "angle_from_the_leaving_atom": 104}, {"atoms": "Ge2–O6", "group": "OH(O)", "length_ang": 2.93, "bond_order": 0.14, "charge": -0.48, "hydrogen_bonds_accepted": 0, "angle_from_the_leaving_atom": 9}, {"atoms": "Ge2–H14", "group": "H", "length_ang": 1.546, "bond_order": 0.96, "charge": -0.06, "angle_from_the_leaving_atom": 103}], "other_changing_bonds": [{"atoms": "H4–O6", "length_ang": 1.31, "bond_order": 0.33}, {"atoms": "O5–O6", "length_ang": 1.789, "bond_order": 0.62}, {"atoms": "O6–H24", "length_ang": 1.029, "bond_order": 0.65}]}, {"point": "the products' complex", "molecules": "GeSi₂H₈O + F⁻ + 4 H₂O", "free_energy_at_25_C_kJ_per_mol": {"ωB97M-V": -311.6, "PBE0-D3(BJ)": -312.0, "r²SCAN-D4": -315.6, "LC-ωPBE-D3(BJ)": -309.0, "ωB97M-V in C-PCM": -311.0}, "energy_without_thermal_terms_by_ωB97M-V_kJ_per_mol": -395.5, "centre": "Ge2", "centre's_charge": 0.49, "centre's_neighbours": [{"atoms": "Ge2–H4", "group": "H(O), which leaves", "length_ang": 3.163, "bond_order": 0, "charge": 0.38}, {"atoms": "Ge2–Si1", "group": "SiH₃", "length_ang": 2.402, "bond_order": 0.96, "charge": 0.4}, {"atoms": "Ge2–Si3", "group": "SiH₃", "length_ang": 2.4, "bond_order": 0.97, "charge": 0.41}, {"atoms": "Ge2–O5", "group": "OH", "length_ang": 1.831, "bond_order": 0.75, "charge": -0.87, "hydrogen_bonds_accepted": 0}, {"atoms": "Ge2–H14", "group": "H", "length_ang": 1.546, "bond_order": 0.94, "charge": -0.09}]}], "barrier": {"at_25_C_kJ_per_mol": {"ωB97M-V": 179.1, "PBE0-D3(BJ)": 145.8, "r²SCAN-D4": 104.3, "LC-ωPBE-D3(BJ)": 207.1, "ωB97M-V in C-PCM": 179.4}, "range_over_the_methods_kJ_per_mol": 102.8, "that_range_as_percent_of_ωB97M-V's_barrier": 57, "by_ωB97M-V_it_runs": "from the separate reactants to saddle 1", "its_parts_by_ωB97M-V_kJ_per_mol": {"energy_in_a_vacuum": 109.3, "the_continuum": 6.5, "zero_point_energy": 1.0, "thermal_enthalpy": -4.5, "minus_T_times_entropy": 66.8}, "the_same_rise_by_the_structures'_B3LYP-D4_kJ_per_mol": 133.7}, "rates": [{"celsius": 25, "barrier_by_ωB97M-V_kJ_per_mol": 179.1, "log10_of_the_rate_per_second_with_1_mol_per_L_of_etchant_with_its_parts_together": {"ωB97M-V": -18.6, "PBE0-D3(BJ)": -12.8, "r²SCAN-D4": -5.5, "LC-ωPBE-D3(BJ)": -23.5, "ωB97M-V in C-PCM": -18.6}}, {"celsius": 80, "barrier_by_ωB97M-V_kJ_per_mol": 190.9, "log10_of_the_rate_per_second_with_1_mol_per_L_of_etchant_with_its_parts_together": {"ωB97M-V": -15.4, "PBE0-D3(BJ)": -10.4, "r²SCAN-D4": -4.3, "LC-ωPBE-D3(BJ)": -19.5, "ωB97M-V in C-PCM": -15.4}}], "net_reaction": {"about": "That bond's reaction with the neutral reagent, between separate molecules in the continuum with no explicit water, each at 1 mol/L but for water, which is pure. The path's own products may differ from these, as by taking up water. Against eight measured equilibria, ωB97M-V's net reactions are 28 kJ/mol (109%) too favourable for the four in which HF replaces a borate's OH, and 6 (47%) off on average for the rest.", "smiles": "OO + [SiH3][GeH2][SiH3] >> O + [OH][GeH]([SiH3])[SiH3]", "free_energy_at_25_C_kJ_per_mol": {"ωB97M-V": -346.0, "PBE0-D3(BJ)": -341.7, "r²SCAN-D4": -342.6, "LC-ωPBE-D3(BJ)": -346.3, "CCSD(T)": -354.8, "ωB97M-V in C-PCM": -339.3}, "energy_without_thermal_terms_by_ωB97M-V_kJ_per_mol": -363.0}, "starts_in_the_search": 6869, "doubts": ["Some of these results are doubtful; see the notes after them."], "series": ["Ge–H, with H or SiH₃ on the centre, in which what changes is the number of SiH₃ groups on the centre", "MH–H with two M′H₃ groups, in which what changes is the elements M and M′", "GeH(SiH₃)₂–H with each etchant"], "structures_ang": {"the separate cluster": ["Si -1.481 -1.152 -0.720", "Ge -0.502 0.791 0.270", "Si 1.864 0.550 0.514", "H -1.223 -2.344 0.131", "H -2.951 -0.991 -0.875", "H -0.888 -1.396 -2.061", "H -0.806 2.025 -0.609", "H -1.141 1.042 1.655", "H 2.465 1.764 1.126", "H 2.170 -0.618 1.382", "H 2.494 0.328 -0.813"], "the reactants' complex": ["Si -2.258 -1.966 -1.290", "Ge -1.420 -1.214 0.819", "Si 0.632 -2.297 1.392", "H -2.469 -1.507 1.915", "O 2.558 0.602 0.304", "O 2.945 1.956 -0.026", "F 0.740 3.180 0.235", "O 1.310 0.019 -2.015", "O -0.582 1.932 -1.600", "O -0.078 2.336 2.570", "H -2.618 -3.406 -1.211", "H -1.220 -1.799 -2.341", "H -3.466 -1.197 -1.692", "H -1.221 0.314 0.777", "H 1.596 -2.223 0.265", "H 1.248 -1.676 2.593", "H 0.368 -3.730 1.686", "H -0.109 2.440 -0.878", "H 2.132 0.291 -0.542", "H 0.562 0.664 -1.919", "H 0.892 -0.855 -2.041", "H -0.510 1.490 2.382", "H -1.337 1.517 -1.156", "H 2.082 2.471 0.097", "H 0.223 2.659 1.678"], "saddle 1": ["Si -0.816 2.708 1.231", "Ge 0.950 1.195 1.783", "Si 0.356 -0.663 3.166", "H 1.499 0.483 0.375", "O 1.544 -0.860 -2.414", "O 1.454 -0.061 -0.816", "F -0.962 0.576 -1.087", "O -2.009 -1.657 -0.338", "O -0.424 0.690 -3.677", "O 0.060 -3.073 -1.636", "H -0.864 3.738 2.306", "H -2.121 2.009 1.201", "H -0.551 3.394 -0.055", "H 2.207 1.928 2.307", "H 1.505 -1.594 3.300", "H -0.788 -1.383 2.551", "H -0.044 -0.183 4.515", "H 0.396 0.178 -3.520", "H 2.514 -0.921 -2.432", "H -1.640 -0.762 -0.591", "H -1.906 -1.708 0.624", "H 0.634 -2.326 -1.925", "H -0.782 0.737 -2.757", "H 0.467 0.191 -0.956", "H -0.678 -2.635 -1.156"], "the products' complex": ["Si -1.481 1.170 2.062", "Ge -1.953 0.792 -0.263", "Si -2.890 -1.365 -0.738", "H 1.052 1.732 -0.566", "O -0.413 0.974 -1.235", "O 2.250 0.273 1.948", "F 0.816 -1.265 -1.596", "O 3.135 -0.114 -1.792", "O 0.931 -1.962 0.889", "O 1.976 1.955 -0.296", "H -0.911 -0.045 2.693", "H -2.753 1.511 2.756", "H -0.530 2.300 2.221", "H -2.852 1.926 -0.808", "H -2.092 -2.426 -0.073", "H -2.904 -1.615 -2.203", "H -4.284 -1.423 -0.223", "H 0.033 0.090 -1.388", "H 1.777 -0.525 1.619", "H 2.258 -0.594 -1.770", "H 3.301 0.070 -2.729", "H 0.853 -1.718 -0.078", "H 0.019 -2.011 1.211", "H 2.153 0.922 1.214", "H 2.510 1.347 -0.855"]}, "notes_on_the_results": {"doubts": ["The structures' own method gives a barrier 45 kJ/mol lower, so ωB97M-V's own saddle may lie elsewhere."]}, "run_times": ["search by a learned potential (OrbMol-v2) plus a model of solvation (25 atoms): 585 s on 32 vCPUs (Intel Xeon).", "convergence of saddles, with the descents to their ends, by B3LYP-D4 in C-PCM water, in PySCF (25 atoms): 1,288 s on 8 vCPUs (AMD EPYC).", "relaxation of the lowest candidates by B3LYP-D4 in C-PCM water, in PySCF, 2 runs (25 atoms): 318 to 473 s each on 8 vCPUs (AMD EPYC, Intel Xeon).", "vibrations by B3LYP-D4 in C-PCM water, in PySCF, 3 runs (25 atoms): 797 to 844 s each on 16 vCPUs (AMD EPYC, Intel Xeon).", "search by a learned potential (OrbMol-v2) plus a model of solvation, 3 runs (11 to 14 atoms): 15 to 355 s each on 16 vCPUs (AMD EPYC).", "relaxation of the lowest candidates by B3LYP-D4 in C-PCM water, in PySCF, 5 runs (3 to 14 atoms): 17 to 152 s each on 4 vCPUs (AMD EPYC).", "vibrations by B3LYP-D4 in C-PCM water, in PySCF, 5 runs (3 to 14 atoms): 7 to 249 s each on 4 vCPUs (AMD EPYC).", "search by a learned potential (OrbMol-v2) plus a model of solvation, 2 runs (3 to 4 atoms): 10 to 60 s each on 4 vCPUs (AMD EPYC).", "def2-TZVPD single points in PySCF, in four functionals in SMD water, and in ωB97M-V also in C-PCM and a vacuum, 8 runs (3 to 25 atoms): 18 to 858 s each on 4 vCPUs (AMD EPYC)."]}